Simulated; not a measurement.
{"formula": "Li3Ag5F8", "space_group": "R-3m", "property": "Bader charges", "method": {"name": "r²SCAN, with Bader's analysis of the density", "program": "our DFT code", "known_error": "In our tests on over 100 crystals, our DFT code's and VASP's mean charges of an element differed by 0.01 e in the median, and by about 0.3 e at most, in perchlorates, where our DFT code's match a calculation with all the electrons."}, "notes": ["A Bader charge is not an oxidation state: in a salt it's usually smaller, and in an alloy it also counts how the atoms share the space.", "Our own script averages the atoms' charges, and gives any maximum of the density on a bond between two like atoms of a non-metal or metalloid to those atoms.", "The remaining notes are on the crystal's structure and ground state.", "r²SCAN puts Cu's and Ag's filled d levels too high, so such a compound's gap is typically 1 to 2 eV too narrow, and can close."], "values": {"mean_charges_e": {"Li": 0.92, "Ag": 0.72, "F": -0.8}, "mean_basin_volumes_Å3": {"Li": 3.1, "Ag": 17.0, "F": 12.8}}, "structure": {"cell": {"a": 6.324, "c": 17.01}, "sites": [["Li", "9d", 0.5, 0, 0.5], ["Ag", "3a", 0, 0, 0], ["Ag", "3b", 0, 0, 0.5], ["Ag", "9e", 0.5, 0, 0], ["F", "6c", 0, 0, 0.2414], ["F", "18h", 0.1459, 0.8541, 0.1025]], "relaxed_in": "r²SCAN", "starting_structure": "a calculated one from the Alexandria database"}, "ground_state": {"method": "r²SCAN", "program": "our DFT code", "energy_above_hull_meV_per_atom": 71, "magnetic_order": "none"}, "run_times": {"this_property": ["Our DFT code, r²SCAN single point with Bader charges (16 atoms, 6×6×6 k-mesh): 15 s on 4 vCPUs (Intel Xeon)."]}}